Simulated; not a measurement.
{"formula": "CaMnTeO6", "space_group": "P312", "property": "altermagnetism and spin splitting", "method": {"name": "r²SCAN+U (U = 1.7 eV on Mn)", "program": "dft", "known_error": "Its classing of a given order agreed with a second analysis for all 137 antiferromagnets in our tests, so it is as sure as the calculated order and structure."}, "notes": ["These values belong to the calculated collinear order, which may well not be the real one, and another order would have others.", "The values leave out spin–orbit coupling.", "The remaining notes are on the crystal's structure and ground state.", "In our tests on oxides, the gap in r²SCAN with a U missed measured ones by 0.5 eV on average, and was about as often too wide as too narrow.", "r²SCAN+U can choose the wrong magnetic order, or give one to a crystal that really has none."], "structure": {"cell": {"a": 5.051, "c": 5.057}, "sites": [["Ca", "1a", 0, 0, 0], ["Mn", "1d", "1/3", "2/3", 0.5], ["Te", "1f", "2/3", "1/3", 0.5], ["O", "6l", 0.0031, 0.3732, 0.7099]], "relaxed_in": "r²SCAN+U (U = 1.7 eV on Mn)", "starting_structure": "a calculated one, made by putting other elements into a structure from the Materials Project or the Crystallography Open Database and relaxing it with the learned potential PET-OMat"}, "values": {"is_altermagnet": false, "largest_spin_moment_within_a_sphere_μB": 2.61}, "ground_state": {"method": "r²SCAN+U", "program": "dft", "energy_above_hull_meV_per_atom": 0, "magnetic_order": "antiferromagnetic"}, "notes_on_the_results": {"notes": ["In the calculated order, spins are opposed in 5/8 of the Mn–Mn pairs at 5.05 Å and in half at 7.15 Å. The real crystal's pattern can be another.", "It isn't an altermagnet, since a translation takes one spin's atoms to the other's, which makes the two spins' bands the same at every k-point. None of the orders that were searched is one."]}}